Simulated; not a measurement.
{"formula": "TiCo4Ge6", "space_group": "I-42m", "property": "plasma frequency and Fermi velocity", "method": {"name": "r²SCAN", "program": "The DFT code and BoltzTraP2 26.3.1", "known_error": "In our tests on 28 metals, its plasma frequencies missed the measured ones by 13% in the median and were mostly too high, most of all in the magnets Fe and FeSn, at 1.7 and 2.6 times the measured."}, "notes": ["BoltzTraP2 interpolated the bands from 288 irreducible k-points. The sums over the Fermi surface are at 300 K, without spin–orbit coupling. The plasma frequency is Drude's, unscreened. All electrons are taken to have one mean free path λ, which isn't calculated. Correlations that make electrons heavier are left out.", "The remaining notes are on the crystal's structure and ground state.", "r²SCAN puts the magnetic metals Cr, Fe and Co too low in energy beside many of their compounds, so one that has been made can seem unstable, most of all where that element is among its competing phases."], "structure": {"cell": {"a": 6.096, "c": 8.495}, "sites": [["Ti", "2a", 0, 0, 0], ["Co", "8i", 0.1877, 0.1877, 0.4271], ["Ge", "4c", 0, 0.5, 0], ["Ge", "8i", 0.1554, 0.1554, 0.7123]], "relaxed_in": "r²SCAN", "starting_structure": "a calculated one from the Alexandria database"}, "values": {"plasma_frequency_eV": 2.66, "rms_fermi_velocity_1e5_m_per_s": 2.89, "resistivity_times_mean_free_path_1e-16_ohm_m2": 21.6, "lowest_plasma_frequency_eV": 2.25, "highest_plasma_frequency_eV": 3.34, "resistivity_times_mean_free_path_along_best_axis_1e-16_ohm_m2": 14.8, "resistivity_times_mean_free_path_along_worst_axis_1e-16_ohm_m2": 28.1}, "ground_state": {"method": "r²SCAN", "program": "dft", "energy_above_hull_meV_per_atom": 107, "magnetic_order": "none"}, "notes_on_the_results": {"notes": ["The plasma frequency is 2.25 eV in the ab plane and 3.34 along c, with a root mean square of 2.66. On their own k-mesh, these sums have 0.46 states per eV and atom at the Fermi level.", "The resistivity times λ is 28.1 × 10⁻¹⁶ Ω m² in the ab plane and 14.8 along c, with a harmonic mean of 21.6."]}, "run_times": {"this_property": ["r²SCAN single point with band energies (11 atoms, 7×7×7 k-mesh, bands at 59 k-points): 58 s on 4 vCPUs (Intel Xeon).", "r²SCAN single point with band energies, 4 runs (11 atoms, 7×7×7 k-mesh): from 17 s (bands at 126 k-points) to 54 s (bands at 320 k-points) on 16 vCPUs (Intel Xeon), summing to 2.6 min.", "BoltzTraP2, band interpolation and Boltzmann transport, 3 runs (11 atoms): from 3 s (6 bands, 59 irreducible k-points) to 4 s (5 bands, 288 irreducible k-points) on 4 vCPUs (Intel Xeon), summing to 10 s.", "Together these used 46 vCPU-minutes."]}}